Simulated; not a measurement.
{"material": "Tl(0001) on ZrO₂(110) (polar orthorhombic hafnia structure)", "family": "metal films on oxides and halides", "design": {"metal": "Tl(0001)", "substrate": "o-ZrO2(110)"}, "interface": "Tl(0001) on ZrO₂(110) (polar orthorhombic hafnia structure)", "metal_structure": "hcp", "model": "A clean film on a clean face, at 0 K. It is strained to a common cell with at least six of its atoms to a layer, and never to a smaller one or a multiple of that, even where the two lattices match, so it usually meets the face at many different sites. The work of adhesion is the work to part them, or twice the metal's surface energy if that is less. The contact angle follows from it by the Young–Dupré equation.", "method": "r²SCAN+rVV10 with PAW at 450 eV, in the DFT code. The learned potential PET-MAD searched for the face's reconstruction and the film's placing, and DFT relaxed the lowest that it found, with the ceramic's lower half held and the film's outer layers rigid. There is no dipole correction. Each material's crystal and surface energy, and an insulator's band edges, were calculated once beforehand, and aren't among this design's timed runs.", "check_against_measurements": {"summary": "The work of adhesion was compared with published wetting, mostly read at second hand (Harding 1970, Ogino 1973, Li 1992, Gladkikh 2015, and others). Nearly all is of liquid drops, whose works were divided by 0.78, the median ratio of the liquids' measured tensions to the calculated surface energies. On 46 pairs, changes were 0.73 J/m² off, against 0.84 for predicting none, but changes of substrate alone were no better than predicting none, and Fe, Co and Ni on silica came out about 1 J/m² too low. So the least change is supported only for a change of metal. A single contact angle, fitted to all pairs, does better, at 0.60. Pairs that reacted in the laboratory were left out, though some are allowed here, such as Ti on MgO. The angle was not scored, and the height and the barrier are unchecked. Three pairs that were found later, on Y₂O₃ and BaTiO₃, were missed by 0.4 to 0.6 J/m², and leave those figures nearly as they are. Only 16 of the listed crystals were compared, so the rest are unchecked, as are films of Sb, Bi and compounds.", "properties": {"work of adhesion": {"bar": "missed, with an error in a change of 0.73 J/m² where at most 0.45 was allowed, and 73% of signs right where 80% were needed", "least_change_taken_as_resolved": "0.8 J/m²"}}, "failed": {"a work of adhesion's change between two substrates": "an error in a change of 0.68 J/m², against a bar of 0.45 and 0.60 for predicting no change"}}, "work_of_adhesion_J_per_m2": 0.74, "work_to_part_J_per_m2": 0.74, "work_to_part_before_sides_relax_J_per_m2": 0.86, "work_to_part_by_PET_MAD_J_per_m2": 0.47, "given_back_as_sides_relax_J_per_m2": {"film": 0.05, "ceramic": 0.06}, "contact_angle_degrees": 54, "metal_surface_energy_J_per_m2": 0.47, "ceramic_surface_energy_mean_of_both_faces_J_per_m2": 1.87, "first_layer_above_highest_ceramic_atom_angstrom": 2.56, "first_layer_to_nearest_ceramic_atom": {"Tl–O": {"least_angstrom": 2.46, "mean_angstrom": 3.05, "film_atoms": 11, "film_atoms_near_the_least": 5, "near_means_within_angstrom": 0.35}, "Tl–Zr": {"least_angstrom": 3.29, "mean_angstrom": 3.54, "film_atoms": 11, "film_atoms_near_the_least": 8, "near_means_within_angstrom": 0.35}}, "in_the_top_angstrom_of_a_cell_of_the_bare_face": "4 O and 2 Zr", "area_angstrom2": 111.5, "film_principal_strains": [0.0046, -0.0433], "angle_as_laid_between_film_shortest_in_plane_bond_and_face_shortest_repeat_degrees": 22.3, "k_mesh": [3, 2, 1], "electron_barrier_with_HSE06_edges_eV": 1.97, "ceramic_HSE06_gap_on_its_mesh_eV": 5.52, "barrier_range_over_the_middle_atoms_eV": 0.25, "barrier_definition": "The bulk's HSE06 conduction edge, lined up on the electrostatic potential at the slab's middle atoms, less the slab's r²SCAN+rVV10 Fermi level. The range is the span of those atoms' line-ups. That span is between single sites of a thin, relaxed slab, and isn't the mean's error. In 173 test designs the innermost atoms alone moved the mean by at most about 0.25 eV.", "bulk_HSE06_and_r2SCAN_edges_seconds_on_16_CPUs": 137, "crystals": ["ZrO₂ is indexed in Pca21, with a = 5.271 Å, b = 5.061 Å, c = 5.084 Å, as DFT relaxed it. It started from the Materials Project's entry mp-556605, which PET-MAD relaxed first."], "structure_relaxed_by_PET_MAD": {"cell_angstrom": [[-7.308, 5.084, 0.0], [-7.308, -10.169, 0.0], [0.0, 0.0, 31.642]], "elements": ["O", "O", "O", "O", "O", "O", "O", "O", "O", "Zr", "Zr", "Zr", "Zr", "Zr", "Zr", "O", "O", "O", "O", "O", "O", "Zr", "Zr", "Zr", "Zr", "Zr", "Zr", "O", "O", "O", "O", "O", "O", "O", "O", "O", "O", "O", "O", "O", "O", "O", "O", "O", "O", "Zr", "Zr", "Zr", "Zr", "Zr", "Zr", "O", "O", "O", "O", "O", "O", "Zr", "Zr", "Zr", "Zr", "Zr", "Zr", "O", "O", "O", "O", "O", "O", "O", "O", "O", "O", "O", "O", "O", "O", "O", "O", "O", "O", "Zr", "Zr", "Zr", "Zr", "Zr", "Zr", "O", "O", "O", "O", "O", "O", "Zr", "Zr", "Zr", "Zr", "Zr", "Zr", "O", "O", "O", "O", "O", "O", "O", "O", "O", "Tl", "Tl", "Tl", "Tl", "Tl", "Tl", "Tl", "Tl", "Tl", "Tl", "Tl", "Tl", "Tl", "Tl", "Tl", "Tl", "Tl", "Tl", "Tl", "Tl", "Tl", "Tl", "Tl", "Tl", "Tl", "Tl", "Tl", "Tl", "Tl", "Tl", "Tl", "Tl", "Tl", "Tl", "Tl", "Tl", "Tl", "Tl", "Tl", "Tl", "Tl", "Tl", "Tl", "Tl"], "positions_angstrom": [[-9.794, -3.877, 5.5], [-2.486, 1.207, 5.5], [-9.794, 1.207, 5.5], [-6.895, -6.737, 5.522], [-6.895, 3.432, 5.522], [-6.895, -1.652, 5.522], [-9.684, -1.245, 5.686], [-9.684, -6.33, 5.686], [-2.376, -1.245, 5.686], [-11.385, -5.068, 5.941], [-4.077, 0.016, 5.941], [-4.077, -5.068, 5.941], [-8.015, -5.159, 5.969], [-0.707, -0.075, 5.969], [-8.014, -0.075, 5.969], [-13.302, -4.239, 6.035], [-5.995, 0.846, 6.035], [-5.995, -4.239, 6.035], [-11.787, -1.805, 6.818], [-11.787, -6.889, 6.818], [-4.48, -1.805, 6.818], [-9.81, -2.55, 7.251], [-9.81, -7.635, 7.251], [-2.503, -2.55, 7.251], [-6.332, -7.603, 7.267], [-6.332, 2.565, 7.267], [-6.332, -2.519, 7.267], [-8.114, -3.813, 7.598], [-8.114, -8.898, 7.598], [-8.114, 1.271, 7.598], [-10.989, -4.342, 7.717], [-3.681, 0.742, 7.717], [-3.681, -4.342, 7.717], [-8.056, -1.252, 7.718], [-8.056, -6.336, 7.718], [-8.056, 3.832, 7.718], [-13.272, -3.821, 9.092], [-5.965, 1.264, 9.092], [-5.965, -3.821, 9.092], [-10.411, -1.83, 9.13], [-10.411, -6.914, 9.13], [-3.103, -1.83, 9.13], [-5.863, -6.356, 9.201], [-5.863, 3.813, 9.201], [-5.863, -1.271, 9.201], [-7.686, -5.062, 9.422], [-0.378, 0.022, 9.422], [-7.686, 0.022, 9.422], [-11.505, -5.102, 9.591], [-4.197, -0.018, 9.591], [-4.197, -5.102, 9.591], [-9.514, -4.374, 10.001], [-2.206, 0.711, 10.001], [-9.514, 0.711, 10.001], [-7.996, -1.826, 10.491], [-7.995, -6.91, 10.495], [-7.993, 3.26, 10.493], [-6.021, -7.637, 10.874], [-6.018, 2.53, 10.872], [-6.019, -2.554, 10.872], [-9.834, -2.529, 11.023], [-9.831, -7.615, 11.026], [-2.522, -2.53, 11.021], [-11.666, -3.827, 11.278], [-4.354, 1.26, 11.277], [-4.361, -3.827, 11.277], [-7.105, -9.452, 11.347], [-7.107, 0.72, 11.34], [-7.11, -4.369, 11.347], [-11.569, -1.29, 11.372], [-11.557, -6.372, 11.376], [-4.249, -1.289, 11.373], [-9.485, -3.801, 12.754], [-2.168, 1.281, 12.757], [-9.488, 1.275, 12.737], [-6.546, -6.891, 12.784], [-6.526, 3.279, 12.779], [-6.537, -1.806, 12.766], [-9.425, -1.276, 12.848], [-9.414, -6.367, 12.87], [-2.095, -1.281, 12.858], [-11.192, -5.077, 13.138], [-3.879, 0.004, 13.138], [-3.902, -5.074, 13.136], [-7.715, -5.106, 13.183], [-0.392, -0.02, 13.186], [-7.714, -0.029, 13.174], [-13.018, -4.37, 13.71], [-5.711, 0.703, 13.685], [-5.726, -4.369, 13.708], [-11.528, -1.749, 14.388], [-11.514, -6.83, 14.408], [-4.214, -1.754, 14.384], [-9.528, -2.582, 14.502], [-9.518, -7.705, 14.518], [-2.202, -2.628, 14.486], [-6.144, -7.632, 14.596], [-6.126, 2.508, 14.578], [-6.154, -2.538, 14.588], [-7.859, -3.805, 14.782], [-7.841, -8.896, 14.79], [-7.838, 1.279, 14.747], [-10.57, -4.287, 14.962], [-3.271, 0.784, 14.966], [-3.27, -4.287, 14.949], [-7.807, -1.346, 14.943], [-7.794, -6.423, 14.984], [-7.775, 3.736, 14.969], [-7.9, -4.827, 17.209], [-11.364, -5.085, 17.127], [-12.833, -8.208, 17.842], [-6.649, -1.437, 17.761], [-13.171, -2.372, 17.914], [-14.835, -5.372, 17.292], [-16.017, -8.822, 17.852], [-9.885, -1.904, 17.862], [-9.481, -7.723, 17.998], [-18.164, -5.691, 17.099], [-11.828, 0.762, 17.181], [-6.66, -3.427, 20.531], [-9.966, -3.934, 20.463], [-11.314, -7.059, 20.618], [-12.58, -10.257, 20.532], [-11.851, -1.012, 20.553], [-13.27, -4.335, 20.554], [-14.636, -7.496, 20.599], [-8.559, -0.615, 20.629], [-15.181, -1.537, 20.609], [-16.6, -4.803, 20.535], [-18.018, -7.959, 20.458], [-8.068, -4.775, 23.384], [-11.39, -5.237, 23.384], [-12.719, -8.472, 23.384], [-6.74, -1.539, 23.384], [-13.383, -2.464, 23.384], [-14.712, -5.699, 23.384], [-16.04, -8.935, 23.384], [-10.061, -2.001, 23.384], [-9.397, -8.01, 23.384], [-18.033, -6.161, 23.384], [-12.054, 0.772, 23.384], [-6.518, -3.542, 26.142], [-9.84, -4.004, 26.142], [-11.169, -7.24, 26.142], [-12.497, -10.475, 26.142], [-11.833, -1.231, 26.142], [-13.162, -4.467, 26.142], [-14.49, -7.702, 26.142], [-8.511, -0.769, 26.142], [-15.155, -1.693, 26.142], [-16.483, -4.929, 26.142], [-17.812, -8.164, 26.142]]}, "structure_relaxed_by_DFT": {"cell_angstrom": [[-7.308, 5.084, 0.0], [-7.308, -10.169, 0.0], [0.0, 0.0, 31.642]], "elements": ["O", "O", "O", "O", "O", "O", "O", "O", "O", "Zr", "Zr", "Zr", "Zr", "Zr", "Zr", "O", "O", "O", "O", "O", "O", "Zr", "Zr", "Zr", "Zr", "Zr", "Zr", "O", "O", "O", "O", "O", "O", "O", "O", "O", "O", "O", "O", "O", "O", "O", "O", "O", "O", "Zr", "Zr", "Zr", "Zr", "Zr", "Zr", "O", "O", "O", "O", "O", "O", "Zr", "Zr", "Zr", "Zr", "Zr", "Zr", "O", "O", "O", "O", "O", "O", "O", "O", "O", "O", "O", "O", "O", "O", "O", "O", "O", "O", "Zr", "Zr", "Zr", "Zr", "Zr", "Zr", "O", "O", "O", "O", "O", "O", "Zr", "Zr", "Zr", "Zr", "Zr", "Zr", "O", "O", "O", "O", "O", "O", "O", "O", "O", "Tl", "Tl", "Tl", "Tl", "Tl", "Tl", "Tl", "Tl", "Tl", "Tl", "Tl", "Tl", "Tl", "Tl", "Tl", "Tl", "Tl", "Tl", "Tl", "Tl", "Tl", "Tl", "Tl", "Tl", "Tl", "Tl", "Tl", "Tl", "Tl", "Tl", "Tl", "Tl", "Tl", "Tl", "Tl", "Tl", "Tl", "Tl", "Tl", "Tl", "Tl", "Tl", "Tl", "Tl"], "positions_angstrom": [[-9.794, -3.877, 5.5], [-2.486, 1.207, 5.5], [-9.794, 1.207, 5.5], [-6.895, -6.737, 5.522], [-6.895, 3.432, 5.522], [-6.895, -1.652, 5.522], [-9.684, -1.245, 5.686], [-9.684, -6.33, 5.686], [-2.376, -1.245, 5.686], [-11.385, -5.068, 5.941], [-4.077, 0.016, 5.941], [-4.077, -5.068, 5.941], [-8.015, -5.159, 5.969], [-0.707, -0.075, 5.969], [-8.014, -0.075, 5.969], [-13.302, -4.239, 6.035], [-5.995, 0.846, 6.035], [-5.995, -4.239, 6.035], [-11.787, -1.805, 6.818], [-11.787, -6.889, 6.818], [-4.48, -1.805, 6.818], [-9.81, -2.55, 7.251], [-9.81, -7.635, 7.251], [-2.503, -2.55, 7.251], [-6.332, -7.603, 7.267], [-6.332, 2.565, 7.267], [-6.332, -2.519, 7.267], [-8.114, -3.813, 7.598], [-8.114, -8.898, 7.598], [-8.114, 1.271, 7.598], [-10.989, -4.342, 7.717], [-3.681, 0.742, 7.717], [-3.681, -4.342, 7.717], [-8.056, -1.252, 7.718], [-8.056, -6.336, 7.718], [-8.056, 3.832, 7.718], [-13.272, -3.821, 9.092], [-5.965, 1.264, 9.092], [-5.965, -3.821, 9.092], [-10.411, -1.83, 9.13], [-10.411, -6.914, 9.13], [-3.103, -1.83, 9.13], [-5.863, -6.356, 9.201], [-5.863, 3.813, 9.201], [-5.863, -1.271, 9.201], [-7.686, -5.062, 9.422], [-0.378, 0.022, 9.422], [-7.686, 0.022, 9.422], [-11.505, -5.102, 9.591], [-4.197, -0.018, 9.591], [-4.197, -5.102, 9.591], [-9.514, -4.374, 10.001], [-2.206, 0.711, 10.001], [-9.514, 0.711, 10.001], [-8.0, -1.829, 10.472], [-7.997, -6.914, 10.473], [-7.996, 3.256, 10.473], [-6.027, -7.634, 10.893], [-6.026, 2.533, 10.891], [-6.025, -2.553, 10.888], [-9.832, -2.527, 11.046], [-9.829, -7.611, 11.047], [-2.521, -2.528, 11.043], [-11.668, -3.819, 11.263], [-4.357, 1.267, 11.262], [-4.362, -3.819, 11.262], [-7.106, -9.454, 11.335], [-7.11, 0.719, 11.33], [-7.111, -4.371, 11.332], [-11.556, -1.282, 11.364], [-11.546, -6.364, 11.364], [-4.238, -1.281, 11.362], [-9.484, -3.798, 12.746], [-2.17, 1.283, 12.747], [-9.49, 1.279, 12.738], [-6.526, -6.882, 12.776], [-6.502, 3.291, 12.771], [-6.52, -1.8, 12.759], [-9.406, -1.276, 12.851], [-9.398, -6.366, 12.858], [-2.076, -1.279, 12.854], [-11.19, -5.077, 13.144], [-3.88, 0.005, 13.142], [-3.897, -5.076, 13.149], [-7.712, -5.102, 13.197], [-0.383, -0.016, 13.201], [-7.71, -0.022, 13.194], [-13.016, -4.352, 13.695], [-5.715, 0.717, 13.675], [-5.725, -4.359, 13.688], [-11.517, -1.741, 14.37], [-11.503, -6.822, 14.383], [-4.204, -1.743, 14.345], [-9.524, -2.577, 14.525], [-9.516, -7.695, 14.526], [-2.198, -2.603, 14.508], [-6.133, -7.63, 14.605], [-6.111, 2.511, 14.591], [-6.134, -2.54, 14.587], [-7.849, -3.792, 14.777], [-7.838, -8.883, 14.777], [-7.842, 1.292, 14.751], [-10.57, -4.282, 14.943], [-3.279, 0.795, 14.95], [-3.281, -4.27, 14.942], [-7.771, -1.328, 14.933], [-7.776, -6.406, 14.966], [-7.745, 3.751, 14.96], [-7.864, -4.888, 17.265], [-11.298, -5.12, 17.142], [-12.684, -8.256, 17.756], [-6.606, -1.391, 17.702], [-13.099, -2.426, 17.877], [-14.748, -5.477, 17.404], [-15.947, -8.851, 17.726], [-9.828, -1.909, 17.784], [-9.359, -7.812, 17.934], [-18.065, -5.714, 17.08], [-11.808, 0.739, 17.156], [-6.661, -3.474, 20.325], [-9.978, -3.966, 20.299], [-11.345, -7.073, 20.422], [-12.6, -10.314, 20.415], [-11.899, -1.024, 20.425], [-13.292, -4.393, 20.432], [-14.656, -7.602, 20.45], [-8.631, -0.668, 20.503], [-15.234, -1.568, 20.484], [-16.621, -4.887, 20.408], [-18.031, -8.003, 20.251], [-8.099, -4.734, 23.141], [-11.421, -5.196, 23.141], [-12.749, -8.431, 23.141], [-6.77, -1.498, 23.141], [-13.414, -2.423, 23.141], [-14.742, -5.658, 23.141], [-16.071, -8.894, 23.141], [-10.092, -1.96, 23.141], [-9.428, -7.969, 23.141], [-18.064, -6.12, 23.141], [-12.085, 0.813, 23.141], [-6.549, -3.501, 25.9], [-9.87, -3.963, 25.9], [-11.199, -7.199, 25.9], [-12.528, -10.434, 25.9], [-11.863, -1.19, 25.9], [-13.192, -4.426, 25.9], [-14.521, -7.661, 25.9], [-8.542, -0.728, 25.9], [-15.185, -1.652, 25.9], [-16.514, -4.888, 25.9], [-17.842, -8.123, 25.9]]}, "run_times": ["search of a film's placings with PET-MAD (152 atoms): 205 s on 16 vCPUs (AMD EPYC).", "r²SCAN+rVV10 relaxation of a slab, 5 runs (44 to 152 atoms): 55 to 426 s each on 16 vCPUs (AMD EPYC, Intel Xeon).", "r²SCAN+rVV10 levels of a slab (152 atoms): 156 s on 16 vCPUs (AMD EPYC)."]}